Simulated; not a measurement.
{"material": "amorphous SiO₂/largely crystalline HfO₂ with an oxide layer of 75% P and 25% Ba", "family": "dipole layers between amorphous silica and largely crystalline hafnia", "design": {"dopant": "P", "codopant": "Ba", "share": 25}, "added_cations_1e14_per_cm2": {"Ba": 1.81, "P": 5.44}, "method": "Learned potentials made this structure. NEP89 quenched the two films, and PET-MAD relaxed them, and then, with every mass set to 25 u, melted the middle of the stack at 5000 K, held it at 3200 K for 4.5 ps, cooled it to 1400 K in 9 ps and then to 100 K, and relaxed it. r²SCAN in our DFT code at 500 eV (PAW, Γ point, dipole correction) then relaxed it for up to 12 steps, towards 0.12 eV/Å. Atoms tagged 0 stayed where the potentials put them, and those tagged 2 moved as one body. The undoped stacks' and crystalline oxides' values were calculated beforehand in our DFT code, with the same PAW files. A threshold shift is the vacuum step of a blank, which is the same stack with a layer of HfO₂, less this stack's. In trials with P alone, no chain of bonds joined the silica to the hafnia in 3 of 16 cells. The shift of such a cell is that of two separate faces with the oxide between them, and not of a bonded gate stack.", "check_against_measurements": {"summary": "This method missed its check against measured shifts twice. At first, against the stack with no layer, only three of La, Al, Y, Mg and Sc had the right sign, where four were asked. The blank was brought in after that, and Ti, Ta, Sr and three lanthanides were tried, the last with Y standing in for them in the melt. Differences between layers were then 0.32 V off (root mean square), where 0.25 was allowed and predicting no change gives 0.44. Against the blank, ten of the 11 shifts were too negative, and two of the three measured as positive weren't reproduced. The most negative shift was about twice the largest reported for it, and for the four new elements with negative measured shifts, differences were no better than predicting none. So the check supports a large change's direction, and not its size. Most measured doses are unknown, and two values are inferred from abstracts. The other elements, and the gap, thickness and energy, are unchecked.", "properties": {"threshold shift": {"bar": "missed, with differences between layers 0.32 V off, where 0.25 was allowed and predicting no change gives 0.44, and two of three measured positive shifts not reproduced", "least_change_taken_as_resolved": "0.75 V"}}}, "limits": "There is no silicon channel, gate metal or fixed charge, and the layer was put at the interface by hand. The potentials have no explicit long-range electrostatics. PET-MAD's energies favour large dipoles more than r²SCAN's do, so it probably exaggerates differences between layers. The slab's free faces can set its gap. The melt's height is fixed by an assumed volume for each oxide, which the added thickness mostly repeats.", "zero_of_the_shifts": "The blank only adds HfO₂ to HfO₂, which should shift nothing, yet its vacuum step lies 0.26 ± 0.05 V from that of the stack with no layer, for an unknown cause. So the zero of these shifts is unsure by about that much, and those from the blank were mostly more negative than the measured ones.", "cells": 127, "threshold_shift_V": {"mean": -0.817, "standard_error": 0.097}, "added_thickness_angstrom": {"mean": 3.685, "standard_error": 0.029}, "slab_gap_r2SCAN_plus_HSE06_opening_eV": {"mean": 4.891, "standard_error": 0.056}, "energy_per_cation_from_crystalline_oxide_eV": {"mean": -1.342, "standard_error": 0.033}, "single_cells_shifts_V": [1.46, -1.1, -0.08, -1.12, -2.19, 0.32, -0.67, -1.36, -1.8, -0.89, -2.91, -0.83, -1.99, -1.41, -1.09, -1.32, -1.95, -1.4, -0.81, -1.11, -1.07, -0.63, -1.13, -1.36, 2.31, -1.17, -1.24, -2.4, -1.83, 0.01, -0.39, -0.85, -1.06, 1.44, -0.84, 0.67, -0.39, -0.31, 2.61, -0.38, 0.02, -0.9, -2.75, 1.07, -0.07, -1.4, 1.45, 1.2, -1.04, -1.57, -1.76, -0.2, -2.2, 0.12, -0.57, 1.31, -0.86, -2.13, -1.54, -1.28, -0.74, -1.52, 0.59, -2.07, -0.51, 0.22, -2.88, -1.39, -0.19, -0.01, 0.43, 0.88, -1.26, 0.56, -1.65, -1.77, -2.55, -2.56, -1.43, -0.6, -0.6, -1.68, -3.24, -1.74, -1.3, -1.22, 0.23, -1.71, -0.58, -1.48, -1.33, -0.27, -1.0, 0.87, -1.46, -1.54, -1.27, -0.98, -2.42, -1.22, -3.09, -0.82, -0.21, 0.56, -1.46, -0.43, -0.5, -0.89, 0.26, -1.15, -0.59, -0.72, -1.73, -1.94, -1.43, -1.35, -1.22, -0.76, 0.79, -1.16, 0.84, -0.42, -1.23, 1.16, -0.95, -0.12, 0.59], "report": "Means over 127 cells, each ± its standard error. Learned potentials melted, quenched and relaxed them, and r²SCAN relaxed their middles further.\nLeft out: 1 because the gap was under 0.2 eV.\nThreshold shift from the blank: −0.82 ± 0.10 V. Single cells scatter by 1.09 V, with quartiles of −1.44, −1.00 and −0.21 V.\nThat is a dipole of −0.30 ± 0.04 D for each added cation, counted positive where the hafnia's side is positive.\nFrom the stack with no layer, the shift would be −0.55 ± 0.09 V. The check against measurements didn't settle which zero is better.\nFormal ionic charges on the same atoms, with no electronic screening, would give −1.36 ± 0.29 V from the blank.\nIn 4 of the cells, HSE06 at fixed atoms moves the shift by +0.00 ± 0.02 V. That isn't included.\nNo measured shift was compared for Ba.\nNo measured shift was compared for P.\nBa: effective coordination number 5.4, with Ba–O bonds of 2.71 Å. Of its oxygens, 21% also bind Si and 42% Hf. Its depths have a standard deviation of 1.3 Å.\nP: effective coordination number 3.9, with P–O bonds of 1.54 Å. Of its oxygens, 14% also bind Si and 59% Hf. Its depths have a standard deviation of 1.8 Å.\nAgainst the stack with no layer, Si–O–Si bridges change by +1.9 ± 0.2 a cell, and oxygens on just one Si by −3.6 ± 0.3. Against the blank, whose HfO₂ itself opens about two bridges, they change by +3.9 ± 0.1 and −7.7 ± 0.3.\nThickness added to the stack with no layer: +3.69 ± 0.03 Å. The melt was held 3.61 Å taller, by an assumed 49.8 Å³ for each added cation with its oxygen, so this thickness mostly repeats an input.\nGap of the whole slab: 4.89 ± 0.06 eV, against 5.09 in the blank. It is r²SCAN's mean of 3.80 eV, plus the 1.09 eV that HSE06 adds in 4 of the cells.\nIn r²SCAN the highest filled state lies 95% on O, with 36% in the two unmelted outer layers. In r²SCAN the lowest empty state lies 49% on O, 42% on Hf, 8% on Si, with 66% in the two unmelted outer layers. A state's shares are as our DFT code divides it among the atoms, and another division would give other shares.\nEnergy to take in a cation from BaO (space group 225, relaxed in r²SCAN in VASP) and P₂O₅ (space group 62, relaxed in r²SCAN in VASP): −1.34 ± 0.03 eV. It includes what the fast quench leaves in the glass.\nIn trials with P alone, no chain of bonds joined the silica to the hafnia in 3 of 16 cells. The shift of such a cell is that of two separate faces with the oxide between them, and not of a bonded gate stack.\nr²SCAN's root mean square force on the melted atoms was 0.27 eV/Å before it relaxed them. The largest force left in a cell has a median of 0.10 eV/Å, and is at most 5.98.", "run_times": ["melt and quench of 2 cells with the learned potential PET-MAD, 64 runs (169 atoms): 2,009 to 7,471 s each on 4 vCPUs (AMD EPYC, Intel Xeon).", "r²SCAN relaxation in our DFT code, 128 runs (169 atoms): 152 to 1,384 s each on 16 vCPUs (AMD EPYC, Intel Xeon).", "HSE06 single point in our DFT code, 4 runs (169 atoms): 619 to 763 s each on 16 vCPUs (AMD EPYC)."]}